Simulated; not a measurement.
{"formula": "ScNi6P4", "space_group": "P-6m2", "property": "optical response and colour of a metal", "method": {"name": "r²SCAN", "program": "dft", "known_error": "In our tests on 21 metals, its reflectance near 633 nm missed the measured one by 4 percentage points in the median, but by 19 to 28 in copper, TiN and AuAl₂, and in an earlier test by 38 in VN."}, "notes": ["The spectrum is that of independent particles, without local fields or spin–orbit coupling. The free electrons' damping isn't calculated, but taken as 0.1 eV. The transitions between bands are smeared by 0.1 eV, and their lifetimes, which would smooth peaks and dips, are left out.", "A reflectance is a flat surface's at normal incidence, and the colour is that of its mirror reflection in daylight. They and ε are means over polarisations. The film is free-standing and has that mean ε, and the sunlight is AM1.5G. The sphere is far smaller than the wavelength, and a value for a range is a mean over photon energy.", "The lowest plasmon is taken as the first energy at which ε₁ rises through zero with an ε₂ under 2, or under 5 if that zero is sharp. The strongest peak of energy loss can lie far higher. Over 8 eV ε₁ often grazes zero, so the plasmon can be many eV wide, and another zero could have counted. Its energy hasn't been tested against measurement."], "structure": {"cell": {"a": 6.554, "c": 3.491}, "sites": [["Sc", "1a", 0, 0, 0], ["Ni", "3j", 0.5366, 0.4634, 0], ["Ni", "3k", 0.2004, 0.7996, 0.5], ["P", "1c", "1/3", "2/3", 0], ["P", "3k", 0.8156, 0.1844, 0.5]], "relaxed_in": "r²SCAN", "starting_structure": "a calculated one from the Alexandria database"}, "values": {"unscreened_plasma_energy_of_free_electrons_eV": 3.31, "least_unscreened_plasma_energy_over_polarisations_eV": 3.0, "polarisation_of_plasmon_and_onset": "along c", "lowest_plasmon_eV": 20.33, "interband_onset_eV": null, "reflectance_percent": {"450 nm": 43, "550 nm": 42, "633 nm": 47, "650 nm": 48}, "permittivity_at_633_nm": {"ε1": 0.7, "ε2": 15}, "interband_ε2": {"0.5 eV": 69, "0.75 eV": 52, "1 eV": 31, "1.25 eV": 24, "1.5 eV": 17, "2 eV": 14, "3 eV": 14, "5 eV": 8.1}, "colour_CIELAB": {"L*": 71, "a*": 4, "b*": 0, "C*": 4}, "sunlight_absorbed_by_an_opaque_piece_percent": 47, "daylight_through_a_10_nm_film_percent": 33, "width_of_hyperbolic_range_eV": 0.0, "absorption_of_a_small_sphere_in_water_um2_per_um3": {"400 to 700 nm": 15, "700 to 1350 nm": 6.9}, "mean_interband_ε2_from_800_to_2500_nm": 37}, "ground_state": {"method": "r²SCAN", "program": "dft", "energy_above_hull_meV_per_atom": 57, "magnetic_order": "none"}, "notes_on_the_results": {"notes": ["The free electrons' plasma energy is 3.31 eV (3.0 across c and 3.9 along c). The plasmon is given for light polarised along c, where the crystal conducts best. That polarisation's ε₁ first rises through zero at 1.56 eV, but with an ε₂ of 12 that is too damped to count as a plasmon. The lowest zero that is sharp, or has little loss, is the plasmon at 20.33 eV.", "For light polarised along c, the ε₂ of the transitions between bands is already over 1 at 0.3 eV, the lowest energy that is looked at, so no onset is given. A clear window, in which it stays under 1 just above the plasmon, is looked for only where the plasmon lies under 5 eV.", "At 633 nm, by axis, ε is −0.11 + 16i across c and 2.3 + 12i along c. Depending on the polarisation, it reflects 50% across c and 42% along c, a contrast of 8 points.", "The absorption of a small sphere of it in water has no strong, clear peak between 0.5 and 5 eV, but rises to 48 μm² per μm³ by 5 eV. The sphere's plasmon needs ε₁ near −3.5 and a small ε₂.", "From 6.42 eV to 6.77 eV, ε₁ is negative for one polarisation and positive for another, and that is the widest of several such stretches. But to count as hyperbolic it has to be larger in size than ε₂ in both, and no such range is 0.05 eV wide. Within that stretch it comes nearest at 6.60 eV, where ε is 0.63 + 7.2i across c and −0.78 + 8.2i along c."]}, "run_times": {"this_property": ["r²SCAN single point with independent-particle optics (11 atoms, 637 k-points, 78 empty bands, k·p interpolation between the k-points): 32 min on 4 vCPUs (AMD EPYC)."]}}